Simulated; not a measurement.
{"series": "Ions by the loss of Et from MoOₙEtCl, in the gas", "what_changes": "the number of O ligands, n", "about": "These values are gathered from the members' own records, and the series may have further members that aren't given here. A pair of members is compared in the methods that have both. The methods disagree on it if two put it in opposite orders, each by more than any stated margin, and it's otherwise too close to tell if one is within that margin. Signs are counted likewise. A percentage is null where the mean size is within the margin. Agreement between methods doesn't show that they're right.", "quantities": [{"quantity": "the threshold at 0 K of dissociative attachment, with the electron on what is lost, in eV", "methods_and_checks": ["A threshold is the least energy that an electron has to bring for the parts at rest, with no barrier or resonance calculated, and a negative one means that the step gives out energy. Single points in PySCF, in a triple-zeta basis with diffuse functions (quadruple zeta for CCSD(T)), on ωB97X-D3(BJ) structures, with a shared spin–orbit shift and, unless the value is vertical, zero-point energy. A member may never have been made. Each ion has the lowest form that any start reached. Other isomers weren't searched for, and may lie lower. Thresholds of attachment aren't checked against measurements."], "members": [{"member": "e⁻ + MoEtCl → MoCl + C2H5⁻", "note": "MoEtCl has 1 further Mo–H contact at a bonding distance (2.01 Å).", "ωB97M-V": 2.71, "PBE0-D3(BJ)": 2.84, "r²SCAN-D4": 2.81, "B2GP-PLYP-D3(BJ)": 2.87, "CCSD(T)": 2.78}, {"member": "e⁻ + Mo(O)EtCl → MoOCl + C2H5⁻", "note": "Mo(O)EtCl has 1 further Mo–C contact at a bonding distance (2.31 Å) and 1 further Mo–H contact at a bonding distance (1.81 Å). The methods disagree on the spin of Mo(O)EtCl: the triplet is lower in PBE0-D3(BJ) and r²SCAN-D4, by up to 0.09 eV. The relaxed Mo(O)EtCl is taken as the singlet in every method.", "ωB97M-V": 2.91, "PBE0-D3(BJ)": 2.88, "r²SCAN-D4": 2.84, "B2GP-PLYP-D3(BJ)": 3.07, "CCSD(T)": 2.92}, {"member": "e⁻ + MoO2EtCl → MoO2Cl + C2H5⁻", "ωB97M-V": 3.03, "PBE0-D3(BJ)": 3.2, "r²SCAN-D4": 3.21, "B2GP-PLYP-D3(BJ)": 3.3, "CCSD(T)": 3.11}], "agreement": {"margin": 0.05, "all methods": {"on_each_member's_sign": {"agree": 3, "disagree": 0}, "on_each_pair's_order": {"agree": 2, "disagree": 0, "too_close_to_tell": 1}}, "PBE0-D3(BJ) against ωB97M-V": {"on_each_member's_sign": {"agree": 3, "disagree": 0}, "on_each_pair's_order": {"agree": 2, "disagree": 0, "too_close_to_tell": 1}, "mean_difference": 0.09, "mean_absolute_difference_as_percent_of_the_mean_size": 3.8, "mean_absolute_difference_in_changes_between_members_as_percent_of_their_mean_size": 62.5}, "r²SCAN-D4 against ωB97M-V": {"on_each_member's_sign": {"agree": 3, "disagree": 0}, "on_each_pair's_order": {"agree": 2, "disagree": 0, "too_close_to_tell": 1}, "mean_difference": 0.07, "mean_absolute_difference_as_percent_of_the_mean_size": 4.0, "mean_absolute_difference_in_changes_between_members_as_percent_of_their_mean_size": 78.1}, "B2GP-PLYP-D3(BJ) against ωB97M-V": {"on_each_member's_sign": {"agree": 3, "disagree": 0}, "on_each_pair's_order": {"agree": 3, "disagree": 0}, "mean_difference": 0.197, "mean_absolute_difference_as_percent_of_the_mean_size": 6.8, "mean_absolute_difference_in_changes_between_members_as_percent_of_their_mean_size": 34.4}, "CCSD(T) against ωB97M-V": {"on_each_member's_sign": {"agree": 3, "disagree": 0}, "on_each_pair's_order": {"agree": 3, "disagree": 0}, "mean_difference": 0.0533, "mean_absolute_difference_as_percent_of_the_mean_size": 1.8, "mean_absolute_difference_in_changes_between_members_as_percent_of_their_mean_size": 21.9}}}, {"quantity": "the threshold at 0 K of dissociative ionisation, in eV", "methods_and_checks": ["A threshold is the least energy that an electron has to bring for the parts at rest, with no barrier or resonance calculated, and a negative one means that the step gives out energy. Single points in PySCF, in a triple-zeta basis with diffuse functions (quadruple zeta for CCSD(T)), on ωB97X-D3(BJ) structures, with a shared spin–orbit shift and, unless the value is vertical, zero-point energy. A member may never have been made. Each ion has the lowest form that any start reached. Other isomers weren't searched for, and may lie lower. The check that follows covers only the members that are marked as within it. On 16 measured thresholds of dissociative ionisation (of halomethanes, three hydrides and three carbonyls), ωB97M-V is off by a mean of 0.25 eV (2.1%), which passes the limit of 3% that was set beforehand, as do its trends."], "members": [{"member": "e⁻ + MoEtCl → MoCl⁺ + C2H5 + 2 e⁻", "note": "MoEtCl has 1 further Mo–H contact at a bonding distance (2.01 Å).", "ωB97M-V": 10.46, "PBE0-D3(BJ)": 10.59, "r²SCAN-D4": 10.68, "B2GP-PLYP-D3(BJ)": 10.56, "CCSD(T)": 10.7}, {"member": "e⁻ + Mo(O)EtCl → MoOCl⁺ + C2H5 + 2 e⁻", "note": "Mo(O)EtCl has 1 further Mo–C contact at a bonding distance (2.31 Å) and 1 further Mo–H contact at a bonding distance (1.81 Å). The methods disagree on the spin of Mo(O)EtCl: the triplet is lower in PBE0-D3(BJ) and r²SCAN-D4, by up to 0.09 eV. The relaxed Mo(O)EtCl is taken as the singlet in every method.", "ωB97M-V": 10.92, "PBE0-D3(BJ)": 10.82, "r²SCAN-D4": 10.77, "B2GP-PLYP-D3(BJ)": 10.94, "CCSD(T)": 11.04}, {"member": "e⁻ + MoO2EtCl → MoO2Cl⁺ + C2H5 + 2 e⁻", "ωB97M-V": 12.22, "PBE0-D3(BJ)": 12.16, "r²SCAN-D4": 12.0, "B2GP-PLYP-D3(BJ)": 12.03, "CCSD(T)": 12.17}], "agreement": {"margin": 0.05, "all methods": {"on_each_member's_sign": {"agree": 3, "disagree": 0}, "on_each_pair's_order": {"agree": 3, "disagree": 0}}, "PBE0-D3(BJ) against ωB97M-V": {"on_each_member's_sign": {"agree": 3, "disagree": 0}, "on_each_pair's_order": {"agree": 3, "disagree": 0}, "mean_difference": -0.01, "mean_absolute_difference_as_percent_of_the_mean_size": 0.9, "mean_absolute_difference_in_changes_between_members_as_percent_of_their_mean_size": 13.1}, "r²SCAN-D4 against ωB97M-V": {"on_each_member's_sign": {"agree": 3, "disagree": 0}, "on_each_pair's_order": {"agree": 3, "disagree": 0}, "mean_difference": -0.05, "mean_absolute_difference_as_percent_of_the_mean_size": 1.8, "mean_absolute_difference_in_changes_between_members_as_percent_of_their_mean_size": 25.0}, "B2GP-PLYP-D3(BJ) against ωB97M-V": {"on_each_member's_sign": {"agree": 3, "disagree": 0}, "on_each_pair's_order": {"agree": 3, "disagree": 0}, "mean_difference": -0.0233, "mean_absolute_difference_as_percent_of_the_mean_size": 0.9, "mean_absolute_difference_in_changes_between_members_as_percent_of_their_mean_size": 16.5}, "CCSD(T) against ωB97M-V": {"on_each_member's_sign": {"agree": 3, "disagree": 0}, "on_each_pair's_order": {"agree": 3, "disagree": 0}, "mean_difference": 0.103, "mean_absolute_difference_as_percent_of_the_mean_size": 1.2, "mean_absolute_difference_in_changes_between_members_as_percent_of_their_mean_size": 16.5}}}, {"quantity": "the threshold at 0 K of dissociative attachment, with the electron on what remains, in eV", "methods_and_checks": ["A threshold is the least energy that an electron has to bring for the parts at rest, with no barrier or resonance calculated, and a negative one means that the step gives out energy. Single points in PySCF, in a triple-zeta basis with diffuse functions (quadruple zeta for CCSD(T)), on ωB97X-D3(BJ) structures, with a shared spin–orbit shift and, unless the value is vertical, zero-point energy. A member may never have been made. Each ion has the lowest form that any start reached. Other isomers weren't searched for, and may lie lower. Thresholds of attachment aren't checked against measurements."], "members": [{"member": "e⁻ + MoEtCl → MoCl⁻ + C2H5", "note": "MoEtCl has 1 further Mo–H contact at a bonding distance (2.01 Å). The quintet of MoCl⁻ lies too close to its septet to be sure of its spin.", "ωB97M-V": 1.34, "PBE0-D3(BJ)": 1.31, "r²SCAN-D4": 1.2, "B2GP-PLYP-D3(BJ)": 1.45, "CCSD(T)": 1.33}, {"member": "e⁻ + Mo(O)EtCl → MoOCl⁻ + C2H5", "note": "Mo(O)EtCl has 1 further Mo–C contact at a bonding distance (2.31 Å) and 1 further Mo–H contact at a bonding distance (1.81 Å). The methods disagree on the spin of Mo(O)EtCl: the triplet is lower in PBE0-D3(BJ) and r²SCAN-D4, by up to 0.09 eV. The relaxed Mo(O)EtCl is taken as the singlet in every method. The methods disagree on the spin of MoOCl⁻: the quintet is lower in PBE0-D3(BJ) and r²SCAN-D4, by up to 0.12 eV. The relaxed MoOCl⁻ is taken as the triplet in every method.", "ωB97M-V": 1.13, "PBE0-D3(BJ)": 1.2, "r²SCAN-D4": 1.14, "B2GP-PLYP-D3(BJ)": 1.28, "CCSD(T)": 1.19}, {"member": "e⁻ + MoO2EtCl → MoO2Cl⁻ + C2H5", "note": "The singlet of MoO2Cl⁻ lies too close to its triplet to be sure of its spin.", "ωB97M-V": 0.22, "PBE0-D3(BJ)": 0.34, "r²SCAN-D4": 0.44, "B2GP-PLYP-D3(BJ)": 0.68, "CCSD(T)": 0.48}], "agreement": {"margin": 0.05, "all methods": {"on_each_member's_sign": {"agree": 3, "disagree": 0}, "on_each_pair's_order": {"agree": 3, "disagree": 0}}, "PBE0-D3(BJ) against ωB97M-V": {"on_each_member's_sign": {"agree": 3, "disagree": 0}, "on_each_pair's_order": {"agree": 3, "disagree": 0}, "mean_difference": 0.0533, "mean_absolute_difference_as_percent_of_the_mean_size": 8.2, "mean_absolute_difference_in_changes_between_members_as_percent_of_their_mean_size": 13.4}, "r²SCAN-D4 against ωB97M-V": {"on_each_member's_sign": {"agree": 3, "disagree": 0}, "on_each_pair's_order": {"agree": 3, "disagree": 0}, "mean_difference": 0.03, "mean_absolute_difference_as_percent_of_the_mean_size": 13.8, "mean_absolute_difference_in_changes_between_members_as_percent_of_their_mean_size": 32.1}, "B2GP-PLYP-D3(BJ) against ωB97M-V": {"on_each_member's_sign": {"agree": 3, "disagree": 0}, "on_each_pair's_order": {"agree": 3, "disagree": 0}, "mean_difference": 0.24, "mean_absolute_difference_as_percent_of_the_mean_size": 26.8, "mean_absolute_difference_in_changes_between_members_as_percent_of_their_mean_size": 31.3}, "CCSD(T) against ωB97M-V": {"on_each_member's_sign": {"agree": 3, "disagree": 0}, "on_each_pair's_order": {"agree": 3, "disagree": 0}, "mean_difference": 0.103, "mean_absolute_difference_as_percent_of_the_mean_size": 12.3, "mean_absolute_difference_in_changes_between_members_as_percent_of_their_mean_size": 24.1}}}]}